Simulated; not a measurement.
{"formula": "Sn4SbSe3", "space_group": "I4/mmm", "property": "Mössbauer parameters", "of": {"nucleus": "119Sn"}, "method": {"name": "r²SCAN+rVV10", "program": "dft", "known_error": "In our tests its isomer shifts missed 27 measured ones by 0.12 mm/s on average, and its splittings were typically a quarter off, and too large for tin(II)."}, "notes": ["The parameters are for atoms at rest. Velocities are for the γ ray of 23.87 keV. The splitting has the sign of eQVzz, for the excited level's tabulated quadrupole moment Q of −132 mb (Stone, IAEA, INDC(NDS)-0833, 2021). A site's number counts its element's sites in the structure's order.", "The isomer shift is against CaSnO₃ or SnO₂, from the density at the nucleus by a straight line that is fitted to the measured shifts of 27 sites. How well it ranks similar crystals hasn't been tested.", "Spin–orbit coupling is left out, which can move the gradients at and beside Sn and Sb. In our tests it moved some heavy elements' by next to nothing, and Bi's in Bi₂Se₃ by over half."], "values": {"sites": {"Sn1": {"isomer_shift_mm_per_s": 3.17, "quadrupole_splitting_mm_per_s": 1.75, "Vzz_1e21_V_per_m2": -21.1, "asymmetry": 0.01, "Vzz_axis": "at right angles to c (towards a neighbouring Sb)"}, "Sn2": {"isomer_shift_mm_per_s": 3.5, "quadrupole_splitting_mm_per_s": 0.82, "Vzz_1e21_V_per_m2": -9.94, "asymmetry": 0, "Vzz_axis": "along c (along its bonds to Sb and Se)"}}, "mean_isomer_shift_mm_per_s": 3.33}, "structure": {"cell": {"a": 5.992, "c": 12.119}, "sites": [["Sn", "4c", 0, 0.5, 0], ["Sn", "4e", 0, 0, 0.2523], ["Sb", "2a", 0, 0, 0], ["Se", "2b", 0, 0, 0.5], ["Se", "4d", 0, 0.5, 0.25]], "relaxed_in": "r²SCAN+rVV10", "starting_structure": "a calculated one from the Alexandria database"}, "ground_state": {"method": "r²SCAN+rVV10", "program": "dft", "energy_above_hull_meV_per_atom": 60, "magnetic_order": "none"}, "notes_on_the_results": {"notes": ["By Löwdin's projections, Sn1's valence shell holds 1.75 s and 1.96 p electrons, of which the p orbital along the axis of Vzz holds 0.80 electrons, and the two across it 0.58 each on average; Sn2's valence shell holds 1.85 s and 1.85 p electrons, of which the p orbital along the axis of Vzz holds 0.69 electrons, and the two across it 0.58 each on average. These counts move charge from anions to cations, so they compare only between sites with like neighbours, and to about 0.03 electron. In our tests such counts followed large changes of a gradient, but not always those of about 10%. In a few test crystals an s electron was worth about +3.6 mm/s of shift, and a p electron −0.4."]}, "run_times": {"this_property": ["r²SCAN+rVV10 single point with electric field gradients, 2 runs (8 atoms): 9 s (864 k-points) and 13 s (2,025 k-points) on 16 vCPUs (AMD EPYC).", "r²SCAN+rVV10 single point (8 atoms, 392 k-points): 28 s on 4 vCPUs (Intel Xeon).", "Together these used 7.7 vCPU-minutes."]}}